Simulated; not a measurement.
{"formula": "LaWO4Cl", "space_group": "Pnma", "property": "effective masses", "method": {"name": "r²SCAN without spin–orbit coupling or phonons, as the bare bands' conductivity masses, averaged over each edge's carriers at 300 K", "program": "The DFT code and BoltzTraP2 26.3.1", "known_error": "In our tests against HSE06 with spin–orbit coupling, r²SCAN's mean masses were 8% off for the electrons of 12 semiconductors and 13% off for the holes of nine, which were mostly too light."}, "notes": ["A carrier's mass is the harmonic mean over directions.", "The distance to the next band is the least at one k-point, among the states within 0.1 eV of the edge.", "Spin–orbit coupling on its heavy atoms can change the masses markedly.", "Values are capped at 50 mₑ. A heavier mass is only rough, and the interpolation's noise can make it far too light.", "The remaining notes are on the crystal's structure and ground state.", "A real form can lie above another if it is made at high pressure or temperature. DFT can also misrank two forms, as r²SCAN puts rutile above anatase, and hcp Co above bcc.", "In a wide-gap oxide of Ti, V, Nb, Ta, Mo or W, the gap in r²SCAN is typically 0 to 15% below the measured edge of absorption, by our tests."], "values": {"electron_mass_mₑ": 1.8, "electron_masses_by_direction_mₑ": {"along c": 0.8, "along b": 2.2, "along a": "over 50"}, "electron_density_of_states_mass_mₑ": 2.9, "effective_density_of_conduction_states_at_300_K_per_cm3": 1.3e+20, "conduction_bottom_at": "Γ", "distance_to_the_next_conduction_band_eV": 0.0, "hole_mass_mₑ": 2.5, "hole_masses_by_direction_mₑ": {"along c": 1.9, "along b": 1.9, "along a": 6.1}, "hole_density_of_states_mass_mₑ": 4.5, "effective_density_of_valence_states_at_300_K_per_cm3": 2.4e+20, "valence_top_at": "Γ", "distance_to_the_next_valence_band_eV": 0.0}, "structure": {"cell": {"a": 19.218, "b": 5.809, "c": 4.014}, "sites": [["La", "4c", 0.1025, 0.25, 0.2472], ["W", "4c", 0.3193, 0.25, 0.1816], ["O", "4c", 0.2285, 0.25, 0.257], ["O", "4c", 0.3233, 0.25, 0.7399], ["O", "8d", 0.1341, 0.0176, 0.7516], ["Cl", "4c", 0.4845, 0.25, 0.7523]], "relaxed_in": "r²SCAN", "starting_structure": "a calculated one from the Materials Project"}, "ground_state": {"method": "r²SCAN", "program": "dft", "energy_above_hull_meV_per_atom": 11, "magnetic_order": "none"}, "notes_on_the_results": {"notes": ["Electrons, whose edge lies at Γ: 0.80 mₑ along c, 2.24 along b and 220 along a, with a harmonic mean of 1.76. Their density-of-states mass, with all bands and valleys, is 2.93 mₑ. At the edge's own wavevector, the next band lies 0.01 eV higher. Among the states within 0.1 eV of the edge, that vertical distance falls to zero.", "The remaining notes are on the crystal's structure and ground state.", "The crystal lies 11 meV per atom above another structure of this formula, one built by analogy with a form of LaMoO₄Cl, in space group P2_1/c."]}, "run_times": {"this_property": ["r²SCAN single point with band energies, 5 runs (28 atoms, 20 k-points): from 15 s (bands at 33 k-points) to 52 s (bands at 320 k-points) on 16 vCPUs (AMD EPYC), summing to 3.0 min.", "BoltzTraP2, band interpolation and Boltzmann transport (28 atoms, 16 bands, 277 irreducible k-points): 6 s on 4 vCPUs (Intel Xeon).", "Together these used 48 vCPU-minutes."]}}